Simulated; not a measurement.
{"formula": "SiC", "space_group": "P6_3mc", "property": "point defect", "of": {"defect": "Sr on Si's site", "site": ["Si", "2a", 0, 0, 0]}, "method": {"name": "HSE06 supercell at one k-point, with the atoms relaxed from where r²SCAN left them after a search in PBEsol, and corrected for its size, with r²SCAN's changes of energy in a larger supercell of 184 atoms", "program": "VASP 6.6.1, with our DFT code for the band gap and the permittivities, and pydefect 0.10.1 for the correction", "known_error": "This sort of defect wasn't checked systematically, but donors' levels deeper than 0.1 eV were 0.3 eV from measured ones on average, and anion vacancies' 0.5 eV; those tests had no larger supercell and no relaxation in the hybrid. This method failed a later check on impurities of many sorts, though it would have passed without the cases in Ge. It missed 11 of 52 measured levels, and we allowed at most a fifth. With each missed one put at a band edge, it was off by 17% of the gap on average, and a guess of mid-gap by 24%. That leaves out 54 more, which it hadn't settled or hadn't been run for. Of the 33 in hosts other than Ge it missed 2, and was off by 9%, against that guess's 24%."}, "notes": ["Each charge's spin was chosen at a k-point that splits degenerate levels, and in PBEsol unless another came close there, so a higher one may be the true one. Only the nearest neighbours are listed, so longer bonds may be left out. An element's sites are numbered in the order in which the structure lists them.", "The remaining notes are on the crystal's structure and ground state.", "A crystal with this formula and space group has been made, but this one began from another, predicted structure, and needn't have the same arrangement of atoms.", "The gap in r²SCAN is typically 20 to 30% too narrow, by our tests."], "caution": "Some of these results are doubtful; see the notes after them.", "structure": {"cell": {"a": 3.078, "c": 10.076}, "sites": [["Si", "2a", 0, 0, 0], ["Si", "2b", "1/3", "2/3", 0.2501], ["C", "2a", 0, 0, 0.1874], ["C", "2b", "1/3", "2/3", 0.4381]], "relaxed_in": "r²SCAN", "starting_structure": "a calculated one from the Alexandria database"}, "values": {"host_band_gap_eV": 3.14, "stable_charges": [2, 1, 0, -1, -2], "transition_levels": [{"charges": "+2/+1", "above_valence_band_eV": 0.35, "below_conduction_band_eV": 2.79}, {"charges": "+1/0", "above_valence_band_eV": 0.81, "below_conduction_band_eV": 2.33}, {"charges": "0/-1", "above_valence_band_eV": 1.2, "below_conduction_band_eV": 1.95}, {"charges": "-1/-2", "above_valence_band_eV": 1.81, "below_conduction_band_eV": 1.34}], "capture_of_a_carrier": {"charge_before": -2, "captures": "hole", "zero_phonon_line_eV": 1.81, "relaxation_energy_eV": 0.44, "mean_phonon_energy_meV": 62, "huang_rhys_factor": 7.2, "classical_barrier_to_nonradiative_capture_eV": 1.05, "emission_peak_if_radiative_eV": 1.36, "emission_width_at_300_K_eV": 0.43}}, "ground_state": {"method": "r²SCAN", "program": "our DFT code", "energy_above_hull_meV_per_atom": 0, "magnetic_order": "none"}, "notes_on_the_results": {"notes": ["Charges from +2 to −2 were calculated, in a supercell of 96 atoms whose images lie 10.1 Å apart. There, at one mean-value k-point, away from Γ, VASP relaxed 51 defect structures with PBEsol, and then, with r²SCAN, the best at each charge that the defect held. A relaxation stops, often at its first step in the second functional, once it is predicted to gain under 4 meV more in the first or 8 meV in the second, and that gain is counted. One that runs out of steps may have up to 50 meV left. The size correction (after Kumagai and Oba) uses a static permittivity of 9.8 to 10.4 by axis. Each of two sites of Si had its own search through the charges. The numbers here are for the site Si1, on which the defect costs least in r²SCAN, to within 0.05 eV, at a charge of 0.", "VASP then relaxed the perfect cell and six of the defect's structures in HSE06, on the same lattice. The perfect cell's atoms hardly moved. The valence-band top is the perfect cell's highest level, moved by r²SCAN's step from its k-point to the true top, and the gap of 3.1 eV is HSE06's by our DFT code.", "With r²SCAN, VASP also relaxed the states that are stable or nearly so in a larger supercell, of 184 atoms whose images lie 13.0 Å apart, and corrected them likewise. That changed their energies by −0.11 eV at +2, −0.08 eV at +1, −0.09 eV at 0, −0.17 eV at −1 and −0.26 eV at −2. HSE06 wasn't run in that cell, and its energies at those charges are given the same changes.", "As the Fermi level rises through the gap, the defect's charge goes from +2 to +1, then 0, then −1, then −2. (+2/+1) lies 0.35 eV above the valence-band top and 2.79 eV below the conduction-band bottom. (+1/0) lies 0.81 eV above the valence-band top and 2.33 eV below the conduction-band bottom. (0/−1) lies 1.20 eV above the valence-band top and 1.95 eV below the conduction-band bottom. (−1/−2) lies 1.81 eV above the valence-band top and 1.34 eV below the conduction-band bottom.", "Counting from the valence-band top, the study from r²SCAN's energies, in the same gap, has (+2/+1) at 0.49 eV; (+1/0) at 1.00 eV; (0/−1) at 1.45 eV; (−1/−2) at 1.94 eV. Not all of that study's levels are settled.", "At a charge of −2, it has 4 C at 2.33 Å, where Si had 4 C at 1.88 Å. At a charge of −1, with one unpaired electron and 57% of the atoms' spin on one C, it has 4 C at 2.30 to 2.36 Å, where Si had 4 C at 1.88 Å. At a charge of 0, with two unpaired electrons and 71% of the atoms' spin on three C and one Sr, it has 4 C at 2.31 to 2.38 Å, where Si had 4 C at 1.88 Å. At a charge of +1, with three unpaired electrons and 70% of the atoms' spin on four C and one Sr, it has 4 C at 2.32 to 2.38 Å, where Si had 4 C at 1.88 Å. At a charge of +2, with four unpaired electrons and 69% of the atoms' spin on four C and one Sr, it has 4 C at 2.34 to 2.38 Å, where Si had 4 C at 1.88 Å.", "The defect's own relaxation in HSE06 gained 0.01 eV at +2, 0.01 eV at +1, 0.01 eV at 0, 0.01 eV at −1 and 0.00 eV at −2.", "At a charge of −2 the defect can capture a hole from the valence-band top, which frees 1.81 eV. The atoms then move, by 1.8 amu^½ Å in mass-weighted distance, and give 0.44 eV to phonons, so the emission peaks at 1.36 eV. Of that relaxation, 0.10 eV is the correction for the cell's size, mostly for the ions' polarisation beyond it. The motion and its forces are only those within the cell. By the forces that set off that motion, the phonons' mean energy is 62 meV, and so the Huang–Rhys factor is 7.2. That makes the band 0.39 eV wide at half its height in the cold, and 0.43 eV at 300 K. The two states' parabolas cross 1.0 eV up, which is the classical barrier to capture without light. Any error in HSE06's gap passes into these energies. Stiff modes rule the phonons' mean energy, so the Huang–Rhys factor is a lower bound. In our one test, HSE06 put the emission of C in GaN 0.6 eV too low.", "The levels on the other site are only for information, and are from r²SCAN's energies in the first supercell, counted from HSE06's valence-band top. On Si2 it costs 0.44 eV more in mid-gap, and has (+2/+1) at 0.62 eV; (+1/0) at 1.12 eV; (0/−1) at 1.58 eV; (−1/−2) at 2.30 eV.", "HSE06 often makes so wide a gap too narrow, by a few tenths of an eV or, in the widest, by over 2 eV, so levels may lie further from one edge or both than is given, and one just inside the true gap may be missed.", "The functionals r²SCAN, HSE06 and DD-RSH-CAM agree that this defect can turn positive (a donor level) or negative (an acceptor level), and that it is stable at a charge of +2, +1, 0, −1 and −2. A level counts here however deep it is, and needn't dope the crystal. Further charges may be stable in r²SCAN. Of the levels that can be compared, (0/−1) differs most: r²SCAN, HSE06 and DD-RSH-CAM put it 46%, 38% and 42% of the way up their gaps, and differ by 8% of the gap. Levels that aren't settled in r²SCAN are left out of this comparison, and the functionals may differ more on those. These results aren't independent: each hybrid starts from r²SCAN's structures and spins and tries no other charge, and r²SCAN takes HSE06's band edges.", "Across a series of dopants on Si's site in this crystal, r²SCAN, HSE06 and DD-RSH-CAM agree on the trend of the levels that all three give as values. Among 8 dopants, 39 pairs of those levels have the same charges and lie at least 5% of the gap apart in some functional, and all three put 39 of these pairs in the same order. That leaves out any level that one of them doesn't settle, on which they may agree less. On whether a dopant can turn positive, negative, both or neither anywhere in the gap, they agree for 6 of the 8 whose stable charges all three give."]}, "run_times": {"this_property": ["Our DFT code, r²SCAN single point (8 atoms, 192 k-points): 10 s on 4 vCPUs (Intel Xeon).", "Our DFT code, HSE06 single point with band energies (8 atoms, 192 k-points, bands at 2 k-points): 10 s on 16 vCPUs (Intel Xeon).", "Our DFT code, r²SCAN single point with band energies (8 atoms, 300 k-points, bands at 4 k-points): 7 s on 4 vCPUs (Intel Xeon).", "Our DFT code, r²SCAN DFPT Γ-point phonons, permittivity and Born charges with their ground state (8 atoms, 192 k-points, further k-points of its own for the field's response): 13 s on 16 vCPUs (Intel Xeon).", "pydefect, finite-size charge corrections, 67 runs: 1 to 9 s each on 4 vCPUs (AMD EPYC), summing to 3.0 min.", "Its runs, timed or not, include those on the perfect crystal, and the semilocal search for the defect's structures."]}}